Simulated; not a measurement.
{"formula": "BaAg9In2", "space_group": "R-3m", "property": "optical response and colour of a metal", "method": {"name": "r²SCAN", "program": "dft", "known_error": "In our tests on 21 metals, its reflectance near 633 nm missed the measured one by 4 percentage points in the median, but by 19 to 28 in copper, TiN and AuAl₂, and in an earlier test by 38 in VN."}, "notes": ["The spectrum is that of independent particles, without local fields or spin–orbit coupling. The free electrons' damping isn't calculated, but taken as 0.1 eV. The transitions between bands are smeared by 0.1 eV, and their lifetimes, which would smooth peaks and dips, are left out.", "A reflectance is a flat surface's at normal incidence, and the colour is that of its mirror reflection in daylight. They and ε are means over polarisations. The film is free-standing and has that mean ε, and the sunlight is AM1.5G. The sphere is far smaller than the wavelength, and a value for a range is a mean over photon energy.", "r²SCAN puts the filled d bands of Ag too high, so any transitions from them begin too low, in a true metal by some tenths of an eV.", "The lowest plasmon is taken as the first energy at which ε₁ rises through zero with an ε₂ under 2, or under 5 if that zero is sharp. The strongest peak of energy loss can lie far higher. Over 8 eV ε₁ often grazes zero, so the plasmon can be many eV wide, and another zero could have counted. Its energy hasn't been tested against measurement."], "values": {"unscreened_plasma_energy_of_free_electrons_eV": 4.36, "least_unscreened_plasma_energy_over_polarisations_eV": 4.1, "polarisation_of_plasmon_and_onset": "along c", "lowest_plasmon_eV": 8.36, "interband_onset_eV": null, "reflectance_percent": {"450 nm": 64, "550 nm": 70, "633 nm": 78, "650 nm": 78}, "permittivity_at_633_nm": {"ε1": -16, "ε2": 10}, "interband_ε2": {"0.5 eV": 134, "0.75 eV": 80, "1 eV": 46, "1.25 eV": 31, "1.5 eV": 20, "2 eV": 9.4, "3 eV": 5.5, "5 eV": 3.4}, "plasmonic_quality_−ε1/ε2_at_633_nm": 1.5, "colour_CIELAB": {"L*": 87, "a*": 4, "b*": 6, "C*": 7}, "sunlight_absorbed_by_an_opaque_piece_percent": 25, "daylight_through_a_10_nm_film_percent": 37, "width_of_hyperbolic_range_eV": 0.0, "absorption_of_a_small_sphere_in_water_um2_per_um3": {"400 to 700 nm": 25, "700 to 1350 nm": 2.9}, "mean_interband_ε2_from_800_to_2500_nm": 55}, "structure": {"cell": {"a": 5.695, "c": 27.026}, "sites": [["Ba", "3a", 0, 0, 0], ["Ag", "3b", 0, 0, 0.5], ["Ag", "6c", 0, 0, 0.3342], ["Ag", "18h", 0.1636, 0.8364, 0.2467], ["In", "6c", 0, 0, 0.1442]], "relaxed_in": "r²SCAN", "starting_structure": "a calculated one from the Alexandria database"}, "ground_state": {"method": "r²SCAN", "program": "dft", "energy_above_hull_meV_per_atom": 78, "magnetic_order": "none"}, "notes_on_the_results": {"notes": ["The free electrons' plasma energy is 4.36 eV (4.1 across c and 4.9 along c). The plasmon is given for light polarised along c, where the crystal conducts best. With the transitions between bands, the lowest plasmon lies at 8.36 eV, where that polarisation's ε₁ rises through zero and ε₂, with the free electrons' part, is 1.4.", "For light polarised along c, the ε₂ of the transitions between bands is already over 1 at 0.3 eV, the lowest energy that is looked at, so no onset is given. A clear window, in which it stays under 1 just above the plasmon, is looked for only where the plasmon lies under 5 eV.", "At 633 nm, depending on the polarisation, it reflects 79% across c and 75% along c, a contrast of 4 points.", "The absorption of a small sphere of it in water has no strong, clear peak between 0.5 and 5 eV, but rises to 117 μm² per μm³ by 5 eV. The sphere's plasmon needs ε₁ near −3.5 and a small ε₂."]}, "run_times": {"this_property": ["r²SCAN single point with independent-particle optics (12 atoms, 256 k-points, 183 bands, k·p interpolation between the k-points): 2.5 min on 4 vCPUs (AMD EPYC)."]}}